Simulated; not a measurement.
{"formula": "La2O2(CO3)", "space_group": "C2/c", "property": "elastic stiffness", "method": {"name": "r²SCAN, from the stresses under strains of about 1% with the atoms relaxed, at 0 K", "program": "dft", "known_error": "In our tests of r²SCAN on semiconductors and insulators without moments, the bulk modulus was typically 6% from the measured one (167 crystals), and the shear modulus 4%, mostly too high (57)."}, "notes": ["The constants are the independent ones, in Voigt's notation, with x along a and y in the plane of a and b.", "The first three moduli are a polycrystal's, as Hill's means of Reuss's and Voigt's bounds, and they give the sound speeds and the Debye temperature. The hydrostatic bulk modulus is a single crystal's, in the limit of zero pressure. The minimum conductivity is Cahill's estimate of what vibrations alone would carry in the same solid fully disordered, at high temperature, and isn't the crystal's.", "An elastically stable crystal can still have unstable vibrations.", "The remaining notes are on the crystal's structure and ground state.", "The gap in r²SCAN is typically 20 to 30% too narrow, by our tests."], "structure": {"cell": {"a": 12.234, "b": 7.064, "c": 16.494, "beta": 104.3}, "sites": [["La", "8f", 0.0518, 0.0871, 0.4051], ["La", "8f", 0.1136, 0.4185, 0.5969], ["La", "8f", 0.2164, 0.419, 0.9055], ["C", "4e", 0, 0.804, 0.25], ["C", "8f", 0.1931, 0.223, 0.2498], ["O", "4e", 0, 0.9851, 0.25], ["O", "8f", 0.0235, 0.2838, 0.8205], ["O", "8f", 0.0667, 0.4157, 0.4475], ["O", "8f", 0.103, 0.0815, 0.559], ["O", "8f", 0.1248, 0.2682, 0.1799], ["O", "8f", 0.1743, 0.2658, 0.321], ["O", "8f", 0.2168, 0.3677, 0.7514], ["O", "8f", 0.2296, 0.0844, 0.9408]], "relaxed_in": "r²SCAN", "starting_structure": "a calculated one from the Materials Project"}, "values": {"bulk_modulus_GPa": 117, "shear_modulus_GPa": 49.3, "young_modulus_GPa": 130, "poisson_ratio": 0.32, "elastically_stable": true, "elastic_constants_GPa": {"C11": 158, "C12": 82.8, "C13": 87.5, "C22": 158, "C23": 87.6, "C33": 244, "C44": 57.6, "C55": 57.4, "C66": 37.8, "C15": 0.7, "C25": 0.0, "C35": 0.4, "C46": 0.3}, "density_g_per_cm3": 5.34, "hydrostatic_bulk_modulus_GPa": 115, "bulk_modulus_bounds_GPa": [115, 119], "shear_modulus_bounds_GPa": [47.9, 50.7], "universal_anisotropy_index": 0.34, "bulk_over_shear_modulus": 2.38, "young_moduli_along_x_y_z_GPa": [106, 105, 180], "linear_compressibilities_along_x_y_z_per_TPa": [3.61, 3.61, 1.51], "longitudinal_sound_speed_km_per_s": 5.85, "transverse_sound_speed_km_per_s": 3.04, "mean_sound_speed_km_per_s": 3.4, "debye_temperature_K": 416, "minimum_lattice_thermal_conductivity_W_per_m_K": 1.1}, "ground_state": {"method": "r²SCAN", "program": "dft", "energy_above_hull_meV_per_atom": 0, "magnetic_order": "none"}, "run_times": {"this_property": ["r²SCAN relaxation in a fixed cell for the elastic constants, 9 runs (48 atoms, 32 k-points): from 26 s (3 steps) to 87 s (6 steps) on 16 vCPUs (AMD EPYC), summing to 9.2 min."]}}